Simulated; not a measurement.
{"formula": "Fe3Pd12Cu", "space_group": "P4/mmm", "property": "electric field gradients and quadrupole couplings", "method": {"name": "r²SCAN", "program": "our DFT code", "known_error": "In our tests on 74 crystals, none a known magnet or with a U, 83 quadrupole couplings lay typically 10% from the measured ones, but small ones can be far off, and in four salts with nearly degenerate d orbitals Fe's Mössbauer splittings were mostly 1.6 to 3 times too large."}, "notes": ["The gradients are for atoms at rest. Vzz is the tensor's principal value of largest size. A coupling is the size of eQVzz/h, for the isotope's tabulated quadrupole moment Q (Stone, IAEA, INDC(NDS)-0833, 2021). A site's number counts its element's sites in the structure's order.", "The gradients are those of the magnetic state, whose order, uneven filling of the orbitals or slight distortion can give a site a gradient or an asymmetry that the structure's symmetry forbids. Where it makes a site's atoms differ, the largest is given. An NQR line leaves out the hyperfine field of that order, which would split it.", "The remaining notes are on the crystal's structure and ground state.", "r²SCAN puts the magnetic metals Cr, Fe and Co too low in energy beside many of their compounds, so one that has been made can seem unstable, most of all where that element is among its competing phases.", "r²SCAN can give a metal moments that are too large, or that the real one lacks, and can choose the wrong order."], "caution": "Some of these results are doubtful; see the notes after them.", "values": {"sites": {"Fe1": {"Vzz_1e21_V_per_m2": 0.11, "asymmetry": 0.0}, "Fe2": {"Vzz_1e21_V_per_m2": -0.4, "asymmetry": 0.0}, "Pd1": {"Vzz_1e21_V_per_m2": -2.75, "asymmetry": 0.0, "isotope": "105Pd", "quadrupole_coupling_size_MHz": 43.9, "highest_NQR_line_MHz": 13.2}, "Pd2": {"Vzz_1e21_V_per_m2": null}, "Pd3": {"Vzz_1e21_V_per_m2": -2.97, "asymmetry": 0.0, "isotope": "105Pd", "quadrupole_coupling_size_MHz": 47.5, "highest_NQR_line_MHz": 14.2}, "Pd4": {"Vzz_1e21_V_per_m2": -2.68, "asymmetry": 0.12, "isotope": "105Pd", "quadrupole_coupling_size_MHz": 42.8, "highest_NQR_line_MHz": 12.8}, "Pd5": {"Vzz_1e21_V_per_m2": -1.87, "asymmetry": 0.48, "isotope": "105Pd", "quadrupole_coupling_size_MHz": 29.9, "highest_NQR_line_MHz": 8.61}, "Cu": {"Vzz_1e21_V_per_m2": 0.43, "asymmetry": 0.0, "Vzz_axis": "along c", "isotope": "63Cu", "quadrupole_coupling_size_MHz": 2.26, "highest_NQR_line_MHz": 1.13}}}, "structure": {"cell": {"a": 3.859, "c": 15.397}, "sites": [["Fe", "1a", 0, 0, 0], ["Fe", "2g", 0, 0, 0.2535], ["Pd", "1c", 0.5, 0.5, 0], ["Pd", "1d", 0.5, 0.5, 0.5], ["Pd", "2h", 0.5, 0.5, 0.2496], ["Pd", "4i", 0, 0.5, 0.125], ["Pd", "4i", 0, 0.5, 0.374], ["Cu", "1b", 0, 0, 0.5]], "relaxed_in": "r²SCAN", "starting_structure": "a calculated one from the Alexandria database"}, "ground_state": {"method": "r²SCAN", "program": "our DFT code", "energy_above_hull_meV_per_atom": 19, "magnetic_order": "ferromagnetic"}, "notes_on_the_results": {"notes": ["In 10²¹ V/m², Vzz comes out as −0.01 (asymmetry 0.00) at Pd2. That isn't given as a value, since it changes much with the k-points.", "By Löwdin's projections, Cu's d orbitals hold 9.76 electrons, and dxy + dx²−y² − (dxz + dyz)/2 − dz² is 0.00, with z along the axis of Vzz. These counts move charge from anions to cations, so they compare only between sites with like neighbours, and to about 0.03 electron. A positive imbalance makes Vzz more positive, but uneven p orbitals, which aren't counted, often outweigh it.", "The gradient at Pd1, Pd3, Pd4 and Pd5 is what is left of large parts that cancel. In our repeats of gradients over 0.3 × 10²¹ V/m² that passed our other checks, our DFT code's and VASP's sizes differed by over a quarter at 3 of 36 sites of Pd and 12 of 55 of Pt.", "At Fe1, Fe2, Pd1, Pd3, Pd4 and Pd5, a coarser mesh of k-points may change the gradient by up to a quarter, or by 0.04 × 10²¹ V/m² where it is small."]}, "run_times": {"this_property": ["Our DFT code, r²SCAN single point with electric field gradients, 2 runs (16 atoms, spin-polarised): 57 s (392 k-points) and 2.6 min (864 k-points) on 16 vCPUs (Intel Xeon).", "Our DFT code, r²SCAN single point (16 atoms, 1,152 k-points, spin-polarised): 4.7 min on 16 vCPUs (Intel Xeon).", "Together these used 2.2 vCPU-hours."]}}